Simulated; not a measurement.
{"material": "amorphous SiO₂/largely crystalline HfO₂ with an oxide layer of 50% Ca and 50% Y", "family": "dipole layers between amorphous silica and largely crystalline hafnia", "design": {"dopant": "Ca", "codopant": "Y", "share": 50}, "added_cations_1e14_per_cm2": {"Ca": 3.63, "Y": 3.63}, "method": "Learned potentials made this structure. NEP89 quenched the two films, and PET-MAD relaxed them, and then, with every mass set to 25 u, melted the middle of the stack at 5000 K, held it at 3200 K for 4.5 ps, cooled it to 1400 K in 9 ps and then to 100 K, and relaxed it. r²SCAN at 500 eV (PAW, Γ point, dipole correction) then relaxed it for up to 12 steps, towards 0.12 eV/Å. Atoms tagged 0 stayed where the potentials put them, and those tagged 2 moved as one body. The undoped stacks' and crystalline oxides' values were calculated beforehand in the DFT code, with the same PAW files. A threshold shift is the vacuum step of a blank, which is the same stack with a layer of HfO₂, less this stack's.", "check_against_measurements": "This method missed its check: for six elements, differences between mean shifts were 0.32 V off, where 0.25 was allowed and predicting no change gives 0.44. That supports a large change's direction, and not its size. The other quantities are unchecked. No measured shift was compared for Ca. Measured with Y alone, in other stacks: −0.14 V for 0.1 nm of its oxide, and −0.22 V for 0.7 nm (Zheng et al., IEEE Transactions on Electron Devices, 2022).", "limits": "There is no silicon channel, gate metal or fixed charge, and the layer was put at the interface by hand. The potentials have no explicit long-range electrostatics. PET-MAD's energies favour large dipoles more than r²SCAN's do, so it probably exaggerates differences between layers. The slab's free faces can set its gap. The melt's height is fixed by an assumed volume for each oxide, which the added thickness mostly repeats.", "note": "This is one small glass. Its step scatters from glass to glass by 0.6 to 1.2 V, depending on the layer, so only the mean of many is a prediction. A state's shares are as the DFT code divides it among the atoms, and another division would give other shares.", "zero_of_the_shifts": "The blank only adds HfO₂ to HfO₂, which should shift nothing, yet its vacuum step lies 0.26 ± 0.05 V from that of the stack with no layer, for an unknown cause. So the zero of these shifts is unsure by about that much, and those from the blank were mostly more negative than the measured ones.", "threshold_shift_of_all_cells_V": {"mean": -0.735, "standard_error": 0.08, "cells": 128, "mean_from_the_stack_with_no_layer": -0.47}, "r2SCAN": {"vacuum_step_hafnia_less_silica_eV": 0.798, "slab_gap_eV": 4.102, "highest_filled_state_shares": {"Si": 0.0, "O": 0.95, "Hf": 0.04, "Ca": 0.0, "Y": 0.0}, "lowest_empty_state_shares": {"Si": 0.15, "O": 0.62, "Hf": 0.08, "Ca": 0.05, "Y": 0.09}, "threshold_shift_V": -1.194, "largest_force_left_eV_per_angstrom": 0.097, "dopants": {"Ca": {"effective_coordination_number": 4.82, "oxygen_bond_angstrom": 2.352, "share_of_its_oxygens_on_Si": 0.67, "share_of_its_oxygens_on_Hf": 0.28}, "Y": {"effective_coordination_number": 5.03, "oxygen_bond_angstrom": 2.258, "share_of_its_oxygens_on_Si": 0.33, "share_of_its_oxygens_on_Hf": 0.67}}, "Si_O_Si_bridges": 42, "oxygens_on_one_Si": 13, "O_O_bonds": 0}, "structure_from_the_learned_potentials": {"cell_angstrom": [10.5, 10.5, 30.0], "elements": "Si O O Si Si Si Si O O Si Si O Si O O O O O O Si O O Si O O O O Si O Si O Si O O O O O O Si O O O Si O Si O Si Si O Si O Si Si O O Si O O O O O O O Si O Si O O O O O O O O O O Hf O O O O O O Hf Hf O Hf Hf Hf Hf O Hf O O Hf Hf Hf O O O O O O Hf Hf O O O O O O O Hf O O Hf O O O O O Hf O Hf O O O O O O O Hf O Hf O Hf Hf O O O Hf O Hf Hf O O Ca O O Ca O O Ca O Y Y O Y Ca O O Y", "tags": "111001111100101010001101100110101000101010111000011100101001101101110101111211211211111112111211211121221121112122111221211122121221121121112211111111111111111111", "positions_angstrom": [[4.03, 9.117, 17.544], [5.644, 3.589, 13.058], [4.721, 7.912, 11.505], [3.596, 3.694, 6.689], [5.059, 10.08, 8.509], [0.318, 4.034, 13.287], [2.568, 6.265, 13.788], [0.468, 9.222, 11.952], [1.29, 1.175, 11.539], [1.122, 7.597, 11.573], [6.963, 6.134, 8.277], [6.933, 4.547, 8.567], [0.041, 0.142, 11.345], [4.485, 0.013, 5.299], [6.186, 5.79, 11.832], [4.47, 0.942, 7.813], [6.095, 1.111, 12.862], [0.477, 1.61, 7.956], [4.698, 9.013, 7.361], [1.615, 8.083, 7.148], [10.154, 7.004, 11.963], [10.097, 5.638, 9.464], [4.222, 6.594, 6.642], [0.628, 2.617, 14.022], [7.967, 3.525, 10.89], [10.227, 4.294, 7.298], [6.672, 10.283, 8.676], [3.578, 8.973, 10.989], [3.465, 2.128, 12.91], [5.058, 1.201, 6.296], [9.279, 4.473, 13.59], [3.952, 9.093, 5.898], [10.08, 0.039, 9.796], [4.401, 7.62, 5.361], [2.312, 8.982, 5.939], [0.42, 6.954, 7.076], [0.032, 6.618, 17.393], [8.428, 6.353, 7.574], [4.285, 3.145, 9.72], [5.656, 6.439, 7.384], [2.199, 8.398, 10.494], [4.059, 3.789, 8.237], [2.878, 1.227, 11.667], [3.384, 1.911, 10.287], [7.226, 3.235, 9.496], [4.502, 2.638, 5.845], [7.608, 0.792, 7.777], [0.862, 3.185, 7.773], [8.03, 2.126, 8.648], [6.231, 7.324, 11.206], [9.011, 4.28, 17.662], [0.858, 4.886, 10.292], [9.959, 5.845, 7.815], [2.048, 3.235, 6.673], [7.208, 8.178, 12.124], [10.395, 0.1, 8.21], [6.79, 7.027, 9.684], [1.39, 3.783, 9.2], [3.802, 5.15, 6.041], [4.357, 9.749, 9.846], [3.465, 10.217, 12.074], [8.996, 0.065, 7.348], [4.816, 1.86, 15.066], [4.941, 4.808, 12.214], [0.916, 9.347, 7.949], [5.014, 2.114, 13.498], [5.786, 2.566, 9.815], [4.194, 4.33, 10.866], [6.688, 1.162, 6.461], [1.746, 6.083, 10.834], [2.917, 7.122, 7.557], [0.334, 4.045, 11.621], [3.981, 0.348, 20.583], [1.213, 0.927, 17.791], [1.301, 0.785, 20.403], [6.794, 0.261, 24.701], [10.201, 1.718, 15.742], [4.634, 8.423, 18.945], [8.724, 6.038, 23.061], [10.105, 5.546, 19.795], [4.099, 5.53, 20.036], [9.988, 3.997, 22.32], [4.312, 4.528, 16.122], [5.919, 10.187, 19.808], [0.523, 8.494, 16.257], [9.584, 7.717, 15.185], [2.81, 1.397, 19.034], [7.798, 3.208, 18.79], [0.27, 2.402, 21.374], [5.322, 5.838, 23.571], [5.176, 6.16, 17.866], [5.64, 2.268, 21.669], [6.575, 1.682, 19.896], [3.635, 9.429, 23.529], [6.025, 6.656, 19.763], [10.378, 5.918, 21.777], [7.661, 7.616, 22.355], [4.174, 2.879, 20.129], [1.477, 3.479, 19.936], [4.066, 0.199, 17.89], [6.706, 4.839, 24.545], [2.928, 6.857, 15.227], [0.426, 7.539, 22.825], [5.554, 9.88, 23.511], [2.781, 7.235, 19.368], [6.582, 8.471, 20.706], [7.468, 2.704, 22.611], [6.291, 6.149, 21.759], [9.408, 9.636, 19.986], [3.503, 7.756, 21.187], [2.046, 2.501, 22.446], [6.746, 6.627, 15.441], [2.798, 0.573, 22.273], [6.12, 7.908, 23.681], [9.433, 2.251, 19.802], [9.646, 7.549, 19.053], [2.502, 8.501, 17.539], [6.44, 0.293, 21.894], [4.68, 4.125, 22.548], [6.26, 3.0, 17.496], [3.568, 6.569, 24.073], [3.058, 4.21, 21.325], [6.565, 4.602, 19.527], [10.041, 0.559, 18.782], [8.603, 9.295, 22.972], [9.947, 0.829, 22.416], [2.318, 5.582, 18.273], [8.959, 2.425, 24.65], [2.089, 7.518, 12.929], [1.895, 5.664, 22.038], [4.515, 1.315, 23.097], [0.58, 4.634, 18.246], [0.775, 3.356, 16.558], [8.236, 0.954, 23.532], [7.686, 7.186, 18.573], [10.246, 9.27, 21.796], [8.36, 4.08, 23.746], [8.868, 1.422, 17.364], [9.153, 7.467, 21.038], [3.271, 2.83, 17.708], [2.518, 7.697, 22.829], [1.513, 9.628, 22.577], [4.711, 4.161, 18.3], [4.858, 6.429, 15.952], [6.761, 10.105, 17.977], [8.41, 2.07, 14.908], [5.747, 9.447, 13.492], [9.723, 9.134, 17.588], [7.244, 9.863, 15.01], [9.137, 8.846, 13.28], [1.022, 7.898, 19.992], [1.513, 5.007, 13.907], [8.643, 5.581, 11.599], [4.911, 8.582, 16.282], [7.481, 8.463, 16.618], [8.063, 2.259, 12.769], [9.266, 0.604, 12.225], [2.812, 3.128, 15.633], [8.855, 5.528, 15.743], [3.977, 5.584, 13.252], [0.314, 10.32, 15.372], [6.773, 1.176, 16.281]]}, "structure_after_r2SCAN": {"cell_angstrom": [10.5, 10.5, 30.0], "elements": "Si O O Si Si Si Si O O Si Si O Si O O O O O O Si O O Si O O O O Si O Si O Si O O O O O O Si O O O Si O Si O Si Si O Si O Si Si O O Si O O O O O O O Si O Si O O O O O O O O O O Hf O O O O O O Hf Hf O Hf Hf Hf Hf O Hf O O Hf Hf Hf O O O O O O Hf Hf O O O O O O O Hf O O Hf O O O O O Hf O Hf O O O O O O O Hf O Hf O Hf Hf O O O Hf O Hf Hf O O Ca O O Ca O O Ca O Y Y O Y Ca O O Y", "tags": "111001111100101010001101100110101000101010111000011100101001101101110101111211211211111112111211211121221121112122111221211122121221121121112211111111111111111111", "positions_angstrom": [[3.841, 8.902, 17.321], [5.54, 3.54, 13.053], [4.612, 7.857, 11.468], [3.596, 3.694, 6.689], [5.059, 10.08, 8.509], [0.223, 3.865, 13.191], [2.404, 6.153, 13.726], [0.435, 9.227, 11.959], [1.215, 1.17, 11.412], [1.034, 7.599, 11.546], [6.963, 6.134, 8.277], [6.933, 4.547, 8.567], [-0.025, 0.116, 11.316], [4.485, 0.013, 5.299], [6.102, 5.76, 11.817], [4.47, 0.942, 7.813], [5.976, 1.051, 12.7], [0.477, 1.61, 7.956], [4.698, 9.013, 7.361], [1.615, 8.083, 7.148], [10.044, 7.035, 11.826], [10.077, 5.629, 9.444], [4.222, 6.594, 6.642], [0.526, 2.429, 13.874], [7.923, 3.536, 10.879], [10.227, 4.294, 7.298], [6.672, 10.283, 8.676], [3.5, 8.939, 10.937], [3.356, 2.123, 12.83], [5.058, 1.201, 6.296], [9.193, 4.323, 13.508], [3.952, 9.093, 5.898], [10.027, -0.014, 9.767], [4.401, 7.62, 5.361], [2.312, 8.982, 5.939], [0.42, 6.954, 7.076], [-0.138, 6.366, 17.174], [8.428, 6.353, 7.574], [4.26, 3.127, 9.712], [5.656, 6.439, 7.384], [2.114, 8.372, 10.444], [4.059, 3.789, 8.237], [2.793, 1.209, 11.585], [3.356, 1.874, 10.218], [7.207, 3.234, 9.486], [4.502, 2.638, 5.845], [7.608, 0.792, 7.777], [0.862, 3.185, 7.773], [8.03, 2.126, 8.648], [6.143, 7.295, 11.191], [8.841, 4.023, 17.483], [0.813, 4.871, 10.282], [9.959, 5.845, 7.815], [2.048, 3.235, 6.673], [7.089, 8.172, 12.102], [10.395, 0.1, 8.21], [6.754, 7.0, 9.684], [1.39, 3.783, 9.2], [3.802, 5.15, 6.041], [4.33, 9.69, 9.814], [3.365, 10.197, 12.001], [8.996, 0.065, 7.348], [4.703, 1.633, 14.93], [4.865, 4.778, 12.212], [0.916, 9.347, 7.949], [4.919, 2.03, 13.398], [5.767, 2.561, 9.796], [4.126, 4.295, 10.862], [6.688, 1.162, 6.461], [1.699, 6.053, 10.852], [2.917, 7.122, 7.557], [0.243, 3.984, 11.54], [3.804, 0.124, 20.348], [1.004, 0.753, 17.507], [1.108, 0.533, 20.14], [6.614, 0.008, 24.471], [10.07, 1.482, 15.626], [4.453, 8.198, 18.706], [8.544, 5.784, 22.83], [9.924, 5.299, 19.581], [3.914, 5.291, 19.81], [9.808, 3.744, 22.089], [4.133, 4.306, 15.891], [5.749, 9.944, 19.61], [0.365, 8.218, 16.062], [9.352, 7.506, 15.035], [2.622, 1.184, 18.798], [7.624, 2.984, 18.624], [0.082, 2.154, 21.17], [5.142, 5.584, 23.34], [5.016, 5.92, 17.64], [5.454, 2.031, 21.446], [6.399, 1.444, 19.676], [3.454, 9.176, 23.298], [5.836, 6.416, 19.55], [10.194, 5.669, 21.564], [7.481, 7.362, 22.124], [3.996, 2.643, 19.889], [1.314, 3.214, 19.703], [3.863, -0.016, 17.649], [6.526, 4.586, 24.314], [2.663, 6.672, 15.206], [0.246, 7.285, 22.594], [5.374, 9.627, 23.28], [2.594, 7.01, 19.155], [6.41, 8.218, 20.472], [7.288, 2.451, 22.381], [6.108, 5.896, 21.527], [9.201, 9.397, 19.784], [3.339, 7.51, 20.961], [1.866, 2.247, 22.215], [6.562, 6.412, 15.244], [2.618, 0.319, 22.043], [5.94, 7.655, 23.45], [9.26, 2.005, 19.601], [9.46, 7.298, 18.844], [2.306, 8.3, 17.36], [6.26, 0.04, 21.663], [4.5, 3.871, 22.317], [6.098, 2.795, 17.304], [3.388, 6.316, 23.842], [2.879, 3.964, 21.097], [6.396, 4.37, 19.341], [9.894, 0.302, 18.602], [8.423, 9.042, 22.742], [9.767, 0.576, 22.186], [2.148, 5.35, 18.066], [8.779, 2.171, 24.42], [1.95, 7.459, 12.927], [1.715, 5.41, 21.808], [4.334, 1.062, 22.867], [0.42, 4.392, 18.053], [0.614, 3.159, 16.362], [8.056, 0.7, 23.301], [7.513, 6.944, 18.333], [10.066, 9.012, 21.58], [8.18, 3.827, 23.515], [8.713, 1.15, 17.188], [8.976, 7.214, 20.817], [3.103, 2.602, 17.479], [2.338, 7.443, 22.598], [1.333, 9.374, 22.346], [4.537, 3.929, 18.078], [4.678, 6.208, 15.748], [6.588, 9.86, 17.775], [8.282, 1.928, 14.803], [5.557, 9.378, 13.452], [9.608, 8.888, 17.412], [7.149, 9.701, 14.847], [9.005, 8.904, 13.29], [0.836, 7.662, 19.782], [1.432, 4.832, 13.773], [8.558, 5.574, 11.632], [4.714, 8.381, 16.042], [7.331, 8.228, 16.417], [7.951, 2.202, 12.707], [9.183, 0.582, 12.153], [2.638, 2.898, 15.422], [8.658, 5.308, 15.627], [3.893, 5.584, 13.231], [0.095, 10.059, 15.144], [6.647, 0.966, 16.156]]}, "run_times": ["melt and quench of 2 cells with the learned potential PET-MAD, 64 runs (162 atoms): 2,284 to 5,014 s each on 4 vCPUs (AMD EPYC, Intel Xeon).", "r²SCAN relaxation, 128 runs (162 atoms): 101 to 951 s each on 16 vCPUs (AMD EPYC, Intel Xeon).", "HSE06 single point, 4 runs (162 atoms): 421 to 576 s each on 16 vCPUs (AMD EPYC)."]}